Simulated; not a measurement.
{"formula": "NiO", "space_group": "Fm-3m", "property": "sound speeds, the Debye temperature, and rough estimates of the thermal conductivity", "method": {"name": "Christoffel's equation for sound, starting from the crystal as relaxed in vdW-DF-cx", "program": "VASP 6.6.1", "run_in": "vdW-DF-cx", "by_quantity": ["Debye temperature, longitudinal speed of sound, transverse speed of sound: vdW-DF-cx, from the elastic constants"], "in_general": "The elastic constants, from strained cells in the ground state's own method, give the speeds and the Debye temperature. Cahill's model gives the conductivity of a glass, and Slack's formula a rough one for the crystal, with no scattering calculated and the anharmonicity guessed from Poisson's ratio. In our test on 51 measured crystals, with r²SCAN's elastic constants, Slack's was typically off by a factor of 2.6, either way. The ground state's own program gives the stresses. Our own scripts fit the elastic constants to them, and apply the published formulas."}, "structure": {"cell": {"a": 4.137}, "sites": [["Ni", "4a", 0, 0, 0], ["O", "4b", 0.5, 0.5, 0.5]], "relaxed_in": "vdW-DF-cx", "starting_structure": "a measured one from the Crystallography Open Database"}, "values": {"longitudinal_sound_speed_of_a_polycrystal_in_km/s": 6.74, "shear_sound_speed_of_a_polycrystal_in_km/s": 3.33, "Debye_mean_of_the_sound_speeds_in_km/s": 3.67, "highest_sound_speed_in_any_direction_in_km/s": 7.45, "lowest_sound_speed_in_any_direction_in_km/s": 2.78, "acoustic_impedance_of_a_polycrystal_in_MRayl": 47.2, "Debye_temperature_from_the_elastic_constants_in_K": 529, "least_lattice_thermal_conductivity_at_300_K_by_Cahill's_model_in_W/(m_K)": 1.38, "lattice_thermal_conductivity_at_300_K_by_Slack's_formula_in_W/(m_K)": 17.3}, "notes_on_the_results": {"notes": ["Sound, from the elastic constants by VASP's vdW-DF-cx: in a polycrystal 6.74 km/s lengthwise and 3.33 in shear, from a bulk modulus of 215 GPa, a shear modulus of 77.5 GPa and a density of 7.01 g/cm³. Its acoustic impedance is 47.2 MRayl.", "The three waves' speeds in km/s are 7.45, 2.78 and 2.78 along a. Over all directions they range from 2.78 to 7.45.", "Debye temperature: 529 K, from a mean speed of 3.67 km/s, which is over the single crystal's directions and weights the slowest waves most.", "Cahill's model gives 1.38 W/(m K) at 300 K for the conductivity that its lattice would have as a glass, which is roughly the least that it could have.", "Slack's formula gives 17 W/(m K) at 300 K, for 2 atoms in the primitive cell and a Grüneisen parameter of 2.05, which is only guessed from Poisson's ratio, 0.34. No scattering of phonons was calculated."]}, "run_times": {"this_calculation": ["The learned potential PET-OMat, finite-difference Hessian to precondition DFT's relaxation, 5 runs (4 atoms): 1 s each on 4 vCPUs (AMD EPYC), summing to 5 s.", "VASP, vdW-DF-cx relaxation in a fixed cell for the elastic constants, 5 runs (4 atoms, 1,372 k-points, spin-polarised, 1 step): 79 s to 3.3 min each on 16 vCPUs, summing to 12 min.", "Together these used 3.2 vCPU-hours."]}}